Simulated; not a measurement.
{"series": "Core levels of the products of the adsorption of F2 on hydroxylated amorphous oxides", "what_changes": "the oxide", "about": "These values are gathered from the members' own records, and the series may have further members that aren't given here. A pair of members is compared in the methods that have both. The methods disagree on it if two put it in opposite orders, each by more than any stated margin, and it's otherwise too close to tell if one is within that margin. Signs are counted likewise. A percentage is null where the mean size is within the margin. Agreement between methods doesn't show that they're right.", "quantities": [{"quantity": "F 1s binding energy from the clean face's vacuum level, in eV", "methods_and_checks": ["Plane-wave PAW DFT in VASP 6.6.1, as the difference of total energies with and without a core hole, corrected on a surface for the hole's periodic images. Each functional takes the same structure, which r²SCAN+rVV10 in our DFT code relaxed, mostly from a learned potential's proposal. Each element's binding energies are tied to one measured line, so the functionals' agreement on their size shows little, and it's their changes between members that test them. The runs have a frozen core, and on our test molecules r²SCAN's 2p shifts of Al, Si, P and S were on average 6 to 7% larger than all-electron PySCF's, by up to 0.6 eV, and some metals' were off by as large a share or more. A small shift whose initial- and final-state parts nearly cancel can be off by a larger one. A member with unlike atoms of an element gives the sort that its note names. Unless the quantity names an element, that atom can be of another element from one member to the next, as the one that binds comes first. Outside metals each face has its own zero, its vacuum level, so a change of binding energy between faces includes that of their potentials, and spectra wouldn't show it as it stands. Members can differ in their site and coverage, and their own records have the known errors."], "members": [{"member": "amorphous Al₂O₃ with 7.2 OH per nm²", "note": "1s of F, bonded to Al of the surface; the mean of 1 at 690.39 and 1 at 691.23 in r²SCAN; its sort is unchecked against measurements", "r²SCAN": 690.81, "HSE06": 690.75, "PBEsol": 690.76}, {"member": "amorphous SiO₂ with 4.1 OH per nm²", "note": "1s of F, bonded to O of the surface; its own record has a doubt; its sort is unchecked against measurements. Its energy was slow to settle, probably as electrons drifted into a level that the hole pulls down, so every functional's value may include some or all of that transfer. Its values, but for PBEsol's, are from a second start, which stops sooner, with less transfer of electrons, and where a transfer is real the first may be the better.", "r²SCAN": 692.82, "HSE06": 693.19, "PBEsol": 692.59}, {"member": "amorphous InGaZnO₄ with 6.9 OH per nm²", "note": "1s of F, bonded to Ga and Zn of the surface; its sort is unchecked against measurements", "r²SCAN": 688.66, "HSE06": 688.57, "PBEsol": 688.65}, {"member": "amorphous HfO₂ with 6.7 OH per nm²", "note": "1s of F, bonded to 2 Hf of the surface; its sort is unchecked against measurements", "r²SCAN": 689.4, "HSE06": 689.33, "PBEsol": 689.37}], "agreement": {"margin": 0.1, "all methods": {"on_each_member's_sign": {"agree": 4, "disagree": 0}, "on_each_pair's_order": {"agree": 6, "disagree": 0}}, "HSE06 against r²SCAN": {"on_each_member's_sign": {"agree": 4, "disagree": 0}, "on_each_pair's_order": {"agree": 6, "disagree": 0}, "mean_difference": 0.0375, "mean_absolute_difference_as_percent_of_the_mean_size": 0.0, "mean_absolute_difference_in_changes_between_members_as_percent_of_their_mean_size": 10.0}, "PBEsol against r²SCAN": {"on_each_member's_sign": {"agree": 4, "disagree": 0}, "on_each_pair's_order": {"agree": 6, "disagree": 0}, "mean_difference": -0.08, "mean_absolute_difference_as_percent_of_the_mean_size": 0.0, "mean_absolute_difference_in_changes_between_members_as_percent_of_their_mean_size": 4.9}}}, {"quantity": "shift from free F2's F bonded to F, in eV", "methods_and_checks": ["Plane-wave PAW DFT in VASP 6.6.1, as the difference of total energies with and without a core hole, corrected on a surface for the hole's periodic images. Each functional takes the same structure, which r²SCAN+rVV10 in our DFT code relaxed, mostly from a learned potential's proposal. Each element's binding energies are tied to one measured line, so the functionals' agreement on their size shows little, and it's their changes between members that test them. The runs have a frozen core, and on our test molecules r²SCAN's 2p shifts of Al, Si, P and S were on average 6 to 7% larger than all-electron PySCF's, by up to 0.6 eV, and some metals' were off by as large a share or more. A small shift whose initial- and final-state parts nearly cancel can be off by a larger one. A member with unlike atoms of an element gives the sort that its note names. Unless the quantity names an element, that atom can be of another element from one member to the next, as the one that binds comes first. Outside metals each face has its own zero, its vacuum level, so a change of binding energy between faces includes that of their potentials, and spectra wouldn't show it as it stands. Members can differ in their site and coverage, and their own records have the known errors."], "members": [{"member": "amorphous Al₂O₃ with 7.2 OH per nm²", "note": "1s of F, bonded to Al of the surface; the mean of 1 at -6.36 and 1 at -5.52 in r²SCAN; counted from free F2's F bonded to F; its sort is unchecked against measurements", "r²SCAN": -5.94, "HSE06": -5.98, "PBEsol": -6.08}, {"member": "amorphous SiO₂ with 4.1 OH per nm²", "note": "1s of F, bonded to O of the surface; counted from free F2's F bonded to F; its own record has a doubt; its sort is unchecked against measurements. Its energy was slow to settle, probably as electrons drifted into a level that the hole pulls down, so every functional's value may include some or all of that transfer. Its values, but for PBEsol's, are from a second start, which stops sooner, with less transfer of electrons, and where a transfer is real the first may be the better.", "r²SCAN": -3.93, "HSE06": -3.54, "PBEsol": -4.25}, {"member": "amorphous InGaZnO₄ with 6.9 OH per nm²", "note": "1s of F, bonded to Ga and Zn of the surface; counted from free F2's F bonded to F; its sort is unchecked against measurements", "r²SCAN": -8.09, "HSE06": -8.16, "PBEsol": -8.19}, {"member": "amorphous HfO₂ with 6.7 OH per nm²", "note": "1s of F, bonded to 2 Hf of the surface; counted from free F2's F bonded to F; its sort is unchecked against measurements", "r²SCAN": -7.34, "HSE06": -7.41, "PBEsol": -7.47}], "agreement": {"margin": 0.1, "all methods": {"on_each_member's_sign": {"agree": 4, "disagree": 0}, "on_each_pair's_order": {"agree": 6, "disagree": 0}}, "HSE06 against r²SCAN": {"on_each_member's_sign": {"agree": 4, "disagree": 0}, "on_each_pair's_order": {"agree": 6, "disagree": 0}, "mean_difference": 0.0525, "mean_absolute_difference_as_percent_of_the_mean_size": 2.3, "mean_absolute_difference_in_changes_between_members_as_percent_of_their_mean_size": 10.2}, "PBEsol against r²SCAN": {"on_each_member's_sign": {"agree": 4, "disagree": 0}, "on_each_pair's_order": {"agree": 6, "disagree": 0}, "mean_difference": -0.172, "mean_absolute_difference_as_percent_of_the_mean_size": 2.7, "mean_absolute_difference_in_changes_between_members_as_percent_of_their_mean_size": 4.8}}}, {"quantity": "shift from the substrate's own line, of a surface atom that the species has changed, in eV", "methods_and_checks": ["Plane-wave PAW DFT in VASP 6.6.1, as the difference of total energies with and without a core hole, corrected on a surface for the hole's periodic images. Each functional takes the same structure, which r²SCAN+rVV10 in our DFT code relaxed, mostly from a learned potential's proposal. Each element's binding energies are tied to one measured line, so the functionals' agreement on their size shows little, and it's their changes between members that test them. The runs have a frozen core, and on our test molecules r²SCAN's 2p shifts of Al, Si, P and S were on average 6 to 7% larger than all-electron PySCF's, by up to 0.6 eV, and some metals' were off by as large a share or more. A small shift whose initial- and final-state parts nearly cancel can be off by a larger one. A member with unlike atoms of an element gives the sort that its note names. Unless the quantity names an element, that atom can be of another element from one member to the next, as the one that binds comes first. Outside metals each face has its own zero, its vacuum level, so a change of binding energy between faces includes that of their potentials, and spectra wouldn't show it as it stands. Members can differ in their site and coverage, and their own records have the known errors."], "members": [{"member": "amorphous Al₂O₃ with 7.2 OH per nm²", "note": "2p3/2 of surface Al bonded to 2 O, and to 2 F of the species; its sort is unchecked against measurements", "r²SCAN": 0.9, "HSE06": 0.96, "PBEsol": 0.94}, {"member": "amorphous SiO₂ with 4.1 OH per nm²", "note": "2p3/2 of surface Si bonded to 3 O, and to F of the species; its sort is unchecked against measurements", "r²SCAN": 0.28, "HSE06": 0.29, "PBEsol": 0.29}, {"member": "amorphous InGaZnO₄ with 6.9 OH per nm²", "note": "2p3/2 of surface Zn bonded to 4 O, and to F of the species; its sort is unchecked against measurements", "r²SCAN": 0.34, "HSE06": 0.36, "PBEsol": 0.3}, {"member": "amorphous HfO₂ with 6.7 OH per nm²", "note": "4f7/2 of surface Hf bonded to 5 O, and to F of the species; its sort is unchecked against measurements", "r²SCAN": 0.86, "HSE06": 0.92, "PBEsol": 0.81}], "agreement": {"margin": 0.1, "all methods": {"on_each_member's_sign": {"agree": 4, "disagree": 0}, "on_each_pair's_order": {"agree": 4, "disagree": 0, "too_close_to_tell": 2}}, "HSE06 against r²SCAN": {"on_each_member's_sign": {"agree": 4, "disagree": 0}, "on_each_pair's_order": {"agree": 4, "disagree": 0, "too_close_to_tell": 2}, "mean_difference": 0.0375, "mean_absolute_difference_as_percent_of_the_mean_size": 6.3, "mean_absolute_difference_in_changes_between_members_as_percent_of_their_mean_size": 8.0}, "PBEsol against r²SCAN": {"on_each_member's_sign": {"agree": 4, "disagree": 0}, "on_each_pair's_order": {"agree": 4, "disagree": 0, "too_close_to_tell": 2}, "mean_difference": -0.01, "mean_absolute_difference_as_percent_of_the_mean_size": 5.9, "mean_absolute_difference_in_changes_between_members_as_percent_of_their_mean_size": 13.4}}}]}